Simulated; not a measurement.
{"formula": "LaNi2AsN", "space_group": "Cmcm", "property": "pair of antisites", "of": {"defect": "As and Ni on each other's sites", "charge": 0}, "method": {"name": "r²SCAN supercell, relaxed in a fixed cell", "program": "dft", "known_error": "It wasn't checked against measurement; in our tests larger cells changed it by up to 0.52 eV, and may change it by more where the two atoms aren't neighbours or leave their sites."}, "notes": ["Two nearby atoms of unlike elements, from among As, La and Ni, were exchanged in a supercell of 60 atoms that repeats every 10.5 Å, and all atoms were relaxed in the fixed cell."], "structure": {"cell": {"a": 3.702, "b": 11.374, "c": 6.919}, "sites": [["La", "4c", 0, 0.4616, 0.25], ["Ni", "8f", 0, 0.1689, 0.0533], ["As", "4c", 0, 0.7319, 0.25], ["N", "4a", 0, 0, 0]], "relaxed_in": "r²SCAN", "starting_structure": "a calculated one from the Materials Project"}, "values": {"energy_to_exchange_two_nearby_atoms_eV": 3.04}, "ground_state": {"method": "r²SCAN", "program": "dft", "energy_above_hull_meV_per_atom": 0, "magnetic_order": "none"}, "notes_on_the_results": {"notes": ["The cheapest pair that stays exchanged is As–Ni (2.38 Å), whose exchange takes 3.04 eV.", "The mean distance to the atoms that were nearest to each site goes from 2.40 to 2.43 Å with Ni on As's site (5 Ni and 1 As, which end at 2.18 to 2.70 Å) and from 1.96 to 1.84 Å with As on Ni's site (1 N). Those atoms are each site's nearest before the swap, and needn't be so afterwards. One As atom moves by 0.7 Å.", "A learned potential (PET-OMat) gave DFT its first guesses, and found no other low minimum by pushing the atoms around this pair, leaving aside any in which it goes back. Also relaxed: As–Ni (2.41 Å), 0.04 eV higher. La–Ni (3.17 Å), La–Ni (3.29 Å) and As–La (3.07 Å) don't count, since on relaxing one of the two atoms goes back to its own site. Further pairs were relaxed only with that potential, which puts As–La (3.20 Å) and La–Ni (3.60 Å) higher, though it can misrank them."]}, "run_times": {"this_property": ["The learned potential PET-OMat, relaxations of a supercell with an antisite pair (60 atoms, 7 defect positions): 44 s on 16 vCPUs (Intel Xeon).", "r²SCAN relaxation in a fixed cell, 6 runs (60 atoms, 16 k-points): from 48 s (9 steps) to 4.1 min (22 steps) on 16 vCPUs, summing to 12 min.", "r²SCAN single point, 13 runs: from 19 s (10 atoms, 1,152 k-points) to 8.5 min (60 atoms, 192 k-points) on 16 vCPUs (Intel Xeon), summing to 37 min.", "r²SCAN single point (10 atoms, 96 k-points): 10 s on 4 vCPUs (Intel Xeon).", "Together these used 13 vCPU-hours.", "Its runs, timed or not, include those on the perfect crystal."]}}